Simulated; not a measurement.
{"formula": "Dy3FeGaSe7", "space_group": "P6_3", "property": "effective masses", "method": {"name": "r²SCAN without spin–orbit coupling or phonons, as the bare bands' conductivity masses, averaged over each edge's carriers at 300 K", "program": "Our DFT code and BoltzTraP2 26.3.1"}, "notes": ["A carrier's mass is the harmonic mean over directions.", "The distance to the next band is the least at one k-point, among the states within 0.1 eV of the edge.", "The masses are averaged over magnetic domains.", "Real 4f levels, which are left out, can lie within the gap, and then take the place of a band edge.", "The moments are held in their order, which a real crystal may have lost at 300 K. Another order, even of nearly the same energy, can halve or double a heavy mass.", "Coordinates of k are in the reciprocal axes of the conventional cell.", "The remaining notes are on the crystal's structure and ground state.", "Dy is calculated as trivalent, with its 4f electrons held in the core, so their moment and levels are left out. Its PAW file is pslibrary's, regenerated with an added f projector that was set by agreement with VASP.", "r²SCAN can choose the wrong magnetic order, or give one to a crystal that really has none."], "caution": "Some of these results are doubtful; see the notes after them.", "values": {"electron_mass_mₑ": 5.7, "electron_masses_by_direction_mₑ": {"in the ab plane": 43, "along c": 2.1}, "electron_density_of_states_mass_mₑ": 7.0, "effective_density_of_conduction_states_at_300_K_per_cm3": 4.6e+20, "conduction_bottom_at": "near k = (0.38, 0.25, 0.5)", "distance_to_the_next_conduction_band_of_its_spin_eV": 0.2, "hole_mass_mₑ": 3.3, "hole_masses_by_direction_mₑ": {"in the ab plane": 5.3, "along c": 1.9}, "hole_density_of_states_mass_mₑ": 3.0, "effective_density_of_valence_states_at_300_K_per_cm3": 1.3e+20, "valence_top_at": "M", "distance_to_the_next_valence_band_of_its_spin_eV": 0.54}, "structure": {"cell": {"a": 10.021, "c": 6.445}, "sites": [["Dy", "6c", 0.1575, 0.3766, 0], ["Fe", "2a", 0, 0, 0.3306], ["Ga", "2b", "1/3", "2/3", 0.422], ["Se", "2b", "1/3", "2/3", 0.7917], ["Se", "6c", 0.0853, 0.5653, 0.2644], ["Se", "6c", 0.1065, 0.2415, 0.5894]], "relaxed_in": "r²SCAN", "starting_structure": "a measured one from the Crystallography Open Database"}, "ground_state": {"method": "r²SCAN", "program": "our DFT code", "energy_above_hull_meV_per_atom": 37, "magnetic_order_without_4f_moments": "antiferromagnetic"}, "notes_on_the_results": {"notes": ["HSE06 puts the conduction bottom at L, so the electrons' masses may differ from these.", "The gap of these bands, 0.72 eV, is well under HSE06's, 2.33, but HSE06 can overstate the gaps of such compounds, so either may be the nearer.", "The remaining notes are on the crystal's structure and ground state.", "A distortion to a lower symmetry strains the crystal by up to 0.5% and shifts atoms by up to 0.04 Å, which is averaged out in the structure that is given.", "Without a U, the gap in r²SCAN of a compound with moments on an open d shell can be several times too narrow."], "on_the_method": {"known_error": "We have no test on magnets or on bands as narrow as its electrons' and holes', whose masses depend strongly on the functional, and whose real carriers often hop as small polarons."}}, "run_times": {"this_property": ["Our DFT code, r²SCAN single point with band energies, 5 runs (24 atoms, 80 k-points, spin-polarised): from 2.4 min (bands at 1 k-point) to 9.6 min (bands at 320 k-points) on 16 vCPUs (AMD EPYC), summing to 32 min.", "BoltzTraP2, band interpolation and Boltzmann transport (24 atoms, 6 bands, 327 irreducible k-points): 3 s on 4 vCPUs (AMD EPYC).", "Together these used 8.5 vCPU-hours."]}}